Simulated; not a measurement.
{"formula": "YSc3O6", "space_group": "P2_1/m", "property": "Seebeck coefficient against doping and temperature", "of": {"carriers": "holes"}, "method": {"name": "Boltzmann equation at a constant relaxation time, on r²SCAN's bands with spin–orbit coupling", "program": "The DFT code and BoltzTraP2 26.3.1", "known_error": "In our only tests with gaps over 1 eV in r²SCAN, on three oxides and TiCoSb, whose gaps reach 2.2 eV, it fell short of all 14 measured coefficients, typically by a third. Our checks add no k-points between the lines that a note describes, so a value can occasionally be off by several times what they show, above all where many bands cross near an edge, as in a supercell."}, "notes": ["Each mass is that of one parabolic band with as many holes and the same conductivity or Seebeck coefficient.", "The values without an axis are for grains of all orientations side by side. In so low a symmetry the axes are the conductivity's principal ones, which are found anew at each doping and temperature.", "While one sign of carrier conducts, the coefficient depends on how the relaxation time changes with energy, and not on its length. The second set of values has scattering in proportion to the density of states, which in doped crystals missed measurements by more, nearly always falling short, and sometimes had the wrong sign.", "The highest power factor is sought among the dopings of 10¹⁷ to 10²¹ per cm³ that give the coefficient the carriers' own sign, and leave the Fermi level within 0.5 eV of the gap.", "Doping only moves the Fermi level in the static crystal's bands, which is crude at 10²¹ per cm³. Phonon drag and polarons are left out, and whether the crystal can be so doped or so heated isn't calculated.", "The remaining notes are on the crystal's structure and ground state.", "The gap in r²SCAN is typically 20 to 30% too narrow, by our tests."], "values": {"net_doping_per_cm3": [1e+18, 1e+19, 1e+20, 1e+21], "seebeck_coefficient_microvolt_per_K": {"300 K": [564, 367, 180, 40], "600 K": [646, 448, 253, 75], "900 K": [692, 494, 297, 112]}, "seebeck_coefficient_with_scattering_by_density_of_states_microvolt_per_K": {"300 K": [514, 317, 133, 4], "600 K": [595, 397, 203, 32], "900 K": [642, 443, 246, 62]}, "seebeck_coefficient_by_axis_microvolt_per_K": {"best conducting": {"300 K": [559, 362, 174, 26], "600 K": [633, 435, 238, 51], "900 K": [671, 472, 275, 81]}, "second": {"300 K": [575, 378, 192, 65], "600 K": [674, 477, 283, 117], "900 K": [733, 534, 338, 159]}, "third": {"300 K": [577, 380, 193, 51], "600 K": [660, 462, 266, 80], "900 K": [700, 501, 304, 111]}}, "conductivity_over_relaxation_time_1e18_per_ohm_m_s": {"300 K": [0.02, 0.19, 1.9, 13], "600 K": [0.016, 0.16, 1.5, 11], "900 K": [0.012, 0.12, 1.2, 8.8]}, "conductivity_over_relaxation_time_by_axis_1e18_per_ohm_m_s": {"best conducting": {"300 K": [0.04, 0.4, 3.8, 22], "600 K": [0.03, 0.3, 2.8, 17], "900 K": [0.021, 0.21, 2.0, 13]}, "second": {"300 K": [0.012, 0.12, 1.2, 10], "600 K": [0.011, 0.11, 1.1, 9.9], "900 K": [0.01, 0.1, 1.0, 9.2]}, "third": {"300 K": [0.0065, 0.065, 0.64, 5.5], "600 K": [0.0058, 0.058, 0.57, 4.5], "900 K": [0.0047, 0.047, 0.46, 3.6]}}, "fermi_level_below_the_valence_band_top_eV": {"300 K": [-0.11, -0.05, 0.03, 0.17], "600 K": [-0.27, -0.15, -0.03, 0.15], "900 K": [-0.46, -0.29, -0.1, 0.12]}, "conductivity_mass_in_electron_masses": {"300 K": [1.4, 1.4, 1.5, 2.2], "600 K": [1.8, 1.8, 1.9, 2.7], "900 K": [2.3, 2.3, 2.4, 3.2]}, "seebeck_mass_in_electron_masses": {"300 K": [1.7, 1.7, 1.7, 1.3], "600 K": [1.6, 1.6, 1.6, 1.3], "900 K": [1.5, 1.5, 1.5, 1.4]}, "highest_power_factor_over_relaxation_time_1e10_W_per_m_K2_s": {"300 K": 6.2, "600 K": 11, "900 K": 14}, "doping_at_that_power_factor_per_cm3": {"300 K": 2e+20, "600 K": 3e+20, "900 K": 4e+20}, "seebeck_coefficient_at_that_power_factor_microvolt_per_K": {"300 K": 149, "600 K": 175, "900 K": 182}, "gap_of_these_bands_eV": 3.19}, "structure": {"cell": {"a": 8.65, "b": 3.183, "c": 8.791, "beta": 108.04}, "sites": [["Y", "2e", 0.0567, 0.25, 0.1948], ["Sc", "2e", 0.1676, 0.25, 0.5907], ["Sc", "2e", 0.4519, 0.25, 0.3308], ["Sc", "2e", 0.677, 0.25, 0.0091], ["O", "2e", 0.1179, 0.25, 0.9559], ["O", "2e", 0.3975, 0.25, 0.5584], ["O", "2e", 0.465, 0.25, 0.102], ["O", "2e", 0.7219, 0.25, 0.7703], ["O", "2e", 0.7949, 0.25, 0.2573], ["O", "2e", 0.9243, 0.25, 0.5924]], "relaxed_in": "r²SCAN", "starting_structure": "a calculated one from the Alexandria database"}, "ground_state": {"method": "r²SCAN", "program": "dft", "energy_above_hull_meV_per_atom": 42, "magnetic_order": "none"}, "notes_on_the_results": {"notes": ["The bands have a gap of 3.19 eV, against a gap of 3.19 eV without spin–orbit coupling.", "Within 0.3 eV of their top, the valence bands have maxima at Γ (one valley).", "The sums count the calculated bands' states within 1.2 eV of the band edges, with BoltzTraP2's limit on the Fermi function's argument (fd._FD_XMAX) set to 60. For the second set, our script finds the mean squared velocity at each energy in bins of 0.005 meV, on up to eight randomly shifted k-meshes.", "BoltzTraP2 interpolated the bands from 393 k-points that symmetry leaves distinct, and misses further points near the edges by about 1 meV. The crystal's lattice planes lie up to 8.4 Å apart, so each k-point near a band edge was put on a line of 12 across the zone, at right angles to those planes. As a check, the sums were repeated with lines of half as many, and with a Fourier series that is smoother from one line to the next, each time with other random shifts. That changes the given tables of Seebeck coefficients and conductivities by 2% or less, with a coefficient's size taken as at least 86 μV/K and at most 500."]}, "run_times": {"this_property": ["r²SCAN+SOC single point with band energies, 5 runs (20 atoms, 48 k-points): from 13 s (bands at 5 k-points) to 2.4 min (bands at 141 k-points) on 16 vCPUs, summing to 5.6 min.", "BoltzTraP2, band interpolation and Boltzmann transport, 3 runs (20 atoms, 12 bands): from 26 s (393 irreducible k-points) to 30 s (213 irreducible k-points) on 4 vCPUs (AMD EPYC), summing to 85 s.", "BoltzTraP2, band interpolation and search for valleys (20 atoms, 12 bands, 116 irreducible k-points): 3 s on 4 vCPUs (AMD EPYC).", "Together these used 96 vCPU-minutes."]}}